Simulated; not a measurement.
{"formula": "AuInZrTe3", "space_group": "P2_1/m", "property": "refractive index and optical absorption", "method": {"name": "r²SCAN with spin–orbit coupling, by independent particles, with the shift that would give HSE06's gap without the coupling, and without excitons, local fields or phonons", "program": "dft", "known_error": "In our tests it missed 15 measured gaps of compounds of Tl, Pb or Bi by 0.4 eV on average, mostly too low, and eight refractive indices were 4% too high."}, "notes": ["Each transition is smeared by 0.1 eV, which limits how well an onset is placed.", "The remaining notes are on the crystal's structure and ground state.", "Without spin–orbit coupling, a narrow gap in r²SCAN+rVV10 of a compound of Sb, Te, Hg or Tl can be too wide as well as too narrow."], "structure": {"cell": {"a": 8.551, "b": 4.111, "c": 10.381, "beta": 109.75}, "sites": [["Au", "2e", 0.083, 0.25, 0.1055], ["In", "2e", 0.266, 0.25, 0.7799], ["Zr", "2e", 0.7085, 0.25, 0.6785], ["Te", "2e", 0.0705, 0.25, 0.3634], ["Te", "2e", 0.5556, 0.25, 0.3722], ["Te", "2e", 0.7249, 0.25, 0.957]], "relaxed_in": "r²SCAN+rVV10", "starting_structure": "a calculated one from the Alexandria database"}, "values": {"refractive_index_at_long_wavelengths": 4.56, "electronic_permittivity": 20.8, "refractive_index_at_589_nm": 4.0, "refractive_index_at_589_nm_by_polarisation": {"at 3° from c": 3.95, "along b": 3.84, "nearly perpendicular to the bc plane": 4.3}, "birefringence_at_long_wavelengths": 0.86, "birefringence_at_589_nm": 0.459, "abbe_number": null, "onset_of_direct_absorption_at_1_per_μm_eV": 0.39, "onset_above_band_gap_eV": 0.16, "onset_of_direct_absorption_at_10_per_μm_eV": 1.27, "direct_absorption_at_589_nm_per_μm": 38, "efficiency_of_an_ideal_solar_cell_0.5_μm_thick_by_direct_absorption_percent": 2.2}, "ground_state": {"method": "r²SCAN+rVV10", "program": "dft", "energy_above_hull_meV_per_atom": 87, "magnetic_order": "none"}, "notes_on_the_results": {"notes": ["Every transition is moved up by 0.18 eV, which without the coupling would make the least direct gap 0.40 eV, as in HSE06. The coupling narrows r²SCAN's least direct gap by 0.03 eV, to 0.19 eV, which the shift makes 0.37 eV. It narrows r²SCAN's band gap by 0.02 eV, and the same change turns the 0.25 eV in HSE06 into 0.23 eV.", "Some polarisation reaches 1 per μm at 0.37 eV, and at 0.50 eV all of them do, a spread of 0.13 eV. The first polarisation lies along a and the last nearly perpendicular to the ab plane, 84° apart.", "Up to 7 eV, the mean ε₂, smoothed by 0.1 eV, has peaks of 8.5 at 0.8 eV and 17 at 2.6 eV.", "Light of 589 nm lies above the direct gap, so the index there is the real part of a complex one, which we haven't tested and which can change fast with the wavelength. The mean index doesn't rise from 656 nm to 486, where it is 4.54 and 3.95, so it has no Abbe number.", "Sunlight (AM1.5G) offers 69.0 mA/cm² above the band gap of 0.23 eV, of which a film 500 nm thick on a mirror, with no reflection at its front, absorbs 67.1 by direct transitions. With only the radiative loss of a perfect absorber with that gap, a film's efficiency would be 2.2%.", "Without the coupling, by the same functional and shift, absorption would reach 1 per μm at 0.43 eV, which is 0.18 eV above its band gap of 0.25 eV; the spread between polarisations would be 0.16 eV; at 589 nm the absorption would be 39 per μm and the index 4.10; a film's efficiency would be 2.8%.", "The onsets share the error of HSE06's gap. In our tests on 27 semiconductors to which it gave under 1 eV, HSE06 missed the measured gap by 0.2 eV on average."]}, "run_times": {"this_property": ["r²SCAN single point, 2 runs (12 atoms): 11 s (32 k-points) and 25 s (120 k-points) on 4 vCPUs (AMD EPYC).", "r²SCAN single point with band energies, 3 runs (12 atoms, 60 k-points): from 12 s (bands at 65 k-points) to 18 s (bands at 121 k-points) on 16 vCPUs (AMD EPYC), summing to 46 s.", "HSE06 single point with band energies, 3 runs (12 atoms, 48 k-points): from 39 s (bands at 7 k-points) to 45 s (bands at 10 k-points) on 16 vCPUs (AMD EPYC), summing to 2.1 min.", "r²SCAN+SOC single point with band energies (12 atoms, 48 k-points, with a search for the band edges over many further k-points): 20 s on 16 vCPUs (AMD EPYC).", "r²SCAN+SOC ground state and band symmetries (12 atoms, 96 k-points): 3.5 min on 16 vCPUs (AMD EPYC).", "r²SCAN+SOC single point with independent-particle optics (12 atoms, 96 k-points, 768-point k-mesh for the optics, 326 bands): 8.6 min on 16 vCPUs (AMD EPYC).", "r²SCAN single point with independent-particle optics (12 atoms, 96 k-points, 768-point k-mesh for the optics, 163 bands): 46 s on 16 vCPUs (AMD EPYC).", "r²SCAN single point with independent-particle optics (12 atoms, 120 k-points, 60-point k-mesh for the optics, 163 bands, k·p interpolation between the k-points): 1.8 min on 4 vCPUs (AMD EPYC).", "Together these used 4.4 vCPU-hours."]}}